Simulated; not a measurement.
{"series": "Pt through openings in monolayer 1H-NbS₂", "what_changes": "the opening", "about": "These values are gathered from the members' own records, and the series may have further members that aren't given here. A pair of members is compared in the methods that have both. The methods disagree on it if two put it in opposite orders, each by more than any stated margin, and it's otherwise too close to tell if one is within that margin. Signs are counted likewise. A percentage is null where the mean size is within the margin. Agreement between methods doesn't show that they're right.", "quantities": [{"quantity": "the barrier for one neutral atom to pass through, from where it lands on the upper face (0 where it falls into the opening; a low one can hide a deep trap, as it leaves out the energy to get away), in eV", "methods_and_checks": ["Plane-wave PAW DFT in our DFT code, on a neutral, free-standing sheet. r²SCAN+rVV10 (in TaS₂ and NbS₂, rev-vdW-DF2) relaxed the minima and paths, which the learned potential PET-MAD-S 1.6 proposed, and the other functionals are single points at its structures. The barriers are unchecked, as we found no measured one for a metal's passage through a known opening. Against related measurements, mostly on supported sheets or bulk crystals, r²SCAN+rVV10 missed two of our marks. Taking a top under the free atom's energy plus 0.3 eV as passable, it gave 4 of 5 reported outcomes (3 of them inferred with DFT's help), but not the only one that was blocked, Au at bilayer silica. For K on graphene it gave a binding 46% (0.46 eV) stronger, and a height just over 7% lower, than those on graphite, against marks of 25% and 7%. It met our marks on 6 bond lengths in graphene's holes (1.2% off on average; 4 are EXAFS fits of N-doped carbon powders) and on adatoms' sites and magnetism (5 of 6 right, but not Co's site). The search can miss a lower path or minimum. A second one, with other random starts and twice the effort, moved 5 of 58 random cases' barriers by over 0.1 eV: one down by 0.4 eV (53%), and four up by 8 to 14%. Another learned potential led DFT to a barrier over 0.1 eV lower in 2 of 27 (by 4 to 5%), and to such a deeper minimum in 1 of 28 (by 7% of its binding). Cells about twice as large moved 10 barriers by 0.05 eV on average (1.5% of their mean, but 45% of the smallest), and their binding energies by up to 7%, though the cases that depend most on the k-mesh weren't among them. In 4 cases VASP, on the same structures, differed by up to 0.02 eV in the barrier (at most 8%) and up to 0.13 eV in the binding energy (29% of that one)."], "members": [{"member": "no defect", "rev-vdW-DF2": 2.09, "r²SCAN+rVV10": 2.38, "RPBE": 2.22}, {"member": "one S vacancy in the upper face", "note": "On the way from below the atom meets a trap, out of which it has to climb about 2.3 eV in rev-vdW-DF2, more than the barrier from that side.", "rev-vdW-DF2": 2.26, "RPBE": 2.16}, {"member": "two S vacancies, one in each face and as close as they can be", "note": "In rev-vdW-DF2 the opening holds the atom 2.6 eV more tightly than the perfect sheet does, so getting away costs more than passing.", "rev-vdW-DF2": 1.18, "r²SCAN+rVV10": 1.21, "RPBE": 1.36}]}, {"quantity": "the atom's binding energy in the deepest minimum that was found at the opening with the sheet's atoms in their places, from the free atom (positive where it binds), in eV", "methods_and_checks": ["Plane-wave PAW DFT in our DFT code, on a neutral, free-standing sheet. r²SCAN+rVV10 (in TaS₂ and NbS₂, rev-vdW-DF2) relaxed the minima and paths, which the learned potential PET-MAD-S 1.6 proposed, and the other functionals are single points at its structures. The barriers are unchecked, as we found no measured one for a metal's passage through a known opening. Against related measurements, mostly on supported sheets or bulk crystals, r²SCAN+rVV10 missed two of our marks. Taking a top under the free atom's energy plus 0.3 eV as passable, it gave 4 of 5 reported outcomes (3 of them inferred with DFT's help), but not the only one that was blocked, Au at bilayer silica. For K on graphene it gave a binding 46% (0.46 eV) stronger, and a height just over 7% lower, than those on graphite, against marks of 25% and 7%. It met our marks on 6 bond lengths in graphene's holes (1.2% off on average; 4 are EXAFS fits of N-doped carbon powders) and on adatoms' sites and magnetism (5 of 6 right, but not Co's site). The search can miss a lower path or minimum. A second one, with other random starts and twice the effort, moved 5 of 58 random cases' barriers by over 0.1 eV: one down by 0.4 eV (53%), and four up by 8 to 14%. Another learned potential led DFT to a barrier over 0.1 eV lower in 2 of 27 (by 4 to 5%), and to such a deeper minimum in 1 of 28 (by 7% of its binding). Cells about twice as large moved 10 barriers by 0.05 eV on average (1.5% of their mean, but 45% of the smallest), and their binding energies by up to 7%, though the cases that depend most on the k-mesh weren't among them. In 4 cases VASP, on the same structures, differed by up to 0.02 eV in the barrier (at most 8%) and up to 0.13 eV in the binding energy (29% of that one)."], "members": [{"member": "no defect", "rev-vdW-DF2": 4.4, "RPBE": 3.23}, {"member": "one S vacancy in the upper face", "rev-vdW-DF2": 5.78, "r²SCAN+rVV10": 5.91, "RPBE": 4.66}, {"member": "two S vacancies, one in each face and as close as they can be", "rev-vdW-DF2": 6.89, "r²SCAN+rVV10": 6.99, "RPBE": 5.72}]}]}